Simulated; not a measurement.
{"formula": "Ag2CO3", "space_group": "P2_1/m", "property": "band gap", "method": {"name": "HSE06, without phonons or spin–orbit coupling, but for the values that name the coupling", "program": "dft", "known_error": "In our tests on 80 compounds of Cu or Ag, HSE06 missed the measured gap by 0.35 eV on average, and was usually too narrow."}, "notes": ["HSE06's band edges were sought on its k-mesh, at points where the ground state's bands lie at or near their edges, and where its own levels pointed to a narrower gap. So a place that symmetry doesn't fix is usually taken from those bands, and is only rough.", "Coordinates of k are in the reciprocal axes of the conventional cell."], "values": {"band_gap_eV": 1.88, "gap_type": "indirect", "valence_top_at": "zone-boundary point k = (0, 0, 0.5)", "conduction_bottom_at": "Γ", "least_direct_gap_eV": 2.65, "least_direct_gap_at": "near k = (0.07, 0, 0.21)", "band_gap_with_spin_orbit_eV": 1.88}, "measured": ["The measured optical gap is 2.36 eV, from a Tauc plot for an indirect gap, at an unstated temperature, by diffuse reflectance, on a powder, taken here to be of the form with space group P2_1/m (Zhou et al., ACS Omega, 2021).", "A measured optical gap includes the effect of vibrations, which usually narrow it, by as much as 1 eV in the widest gaps. The exciton's binding lowers it too, and only some calculations include that. It can lie above a calculated one where the gap is indirect or forbidden, or where it is read from a Tauc plot, which depends on the kind of transition that is assumed.", "Measured: band gap 2.36 eV (monoclinic, powder, UV-vis diffuse reflectance).", "Measured: band gap 2.5 eV (monoclinic)."], "structure": {"cell": {"a": 3.181, "b": 9.642, "c": 4.904, "beta": 93.62}, "sites": [["Ag", "4f", 0.236, 0.0716, 0.2007], ["C", "2e", 0.797, 0.25, 0.7148], ["O", "2e", 0.9738, 0.25, 0.9603], ["O", "4f", 0.2906, 0.6348, 0.4068]], "relaxed_in": "r²SCAN", "starting_structure": "a measured one from the Crystallography Open Database"}, "ground_state": {"method": "r²SCAN", "program": "dft", "energy_above_hull_meV_per_atom": 0, "band_gap_eV": 0.81, "magnetic_order": "none"}, "notes_on_the_results": {"notes": ["Spin–orbit coupling doesn't change the gap in r²SCAN on this structure, and so is taken not to change HSE06's."]}, "run_times": {"this_property": ["HSE06 single point with band energies (12 atoms, 108 k-points, bands at 5 k-points): 87 s on 16 vCPUs (AMD EPYC).", "r²SCAN+SOC single point with band energies (12 atoms, 96 k-points, with a search for the band edges): 1.8 min on 16 vCPUs (Intel Xeon).", "Together these used 52 vCPU-minutes.", "Of these, the runs added for a study of the band edges with spin–orbit coupling used 29 vCPU-minutes."]}}